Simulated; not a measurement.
{"formula": "Pd2AuGa4", "space_group": "C2/m", "property": "Bader charges", "method": {"name": "r²SCAN, with Bader's analysis of the density", "program": "our DFT code", "known_error": "In our tests on over 100 crystals, our DFT code's and VASP's mean charges of an element differed by 0.01 e in the median, and by about 0.3 e at most, in perchlorates, where our DFT code's match a calculation with all the electrons."}, "notes": ["Sites are numbered by element in the order of the structure's list, and are given only where an element's atoms differ by 0.05 e or more.", "A Bader charge is not an oxidation state: in a salt it's usually smaller, and in an alloy it also counts how the atoms share the space.", "Our own script averages the atoms' charges, and gives any maximum of the density on a bond between two like atoms of a non-metal or metalloid to those atoms.", "Electrons between the atoms, as in an electride, count as an atom's unless the density has a maximum there.", "The values leave out spin–orbit coupling."], "values": {"mean_charges_e": {"Pd": -0.7, "Au": -0.7, "Ga": 0.53}, "charges_of_unlike_sites_e": {"Ga1": 0.44, "Ga2": 0.61}, "mean_basin_volumes_Å3": {"Pd": 19.4, "Au": 22.7, "Ga": 14.8}}, "structure": {"cell": {"a": 7.268, "b": 3.583, "c": 9.557, "beta": 103.63}, "sites": [["Pd", "4i", 0.0935, 0, 0.2964], ["Au", "2a", 0, 0, 0], ["Ga", "4i", 0.1781, 0, 0.5792], ["Ga", "4i", 0.3572, 0, 0.156]], "relaxed_in": "r²SCAN", "starting_structure": "a calculated one from the Alexandria database"}, "ground_state": {"method": "r²SCAN", "program": "our DFT code", "energy_above_hull_meV_per_atom": 71, "magnetic_order": "none"}, "run_times": {"this_property": ["Our DFT code, r²SCAN single point with Bader charges (7 atoms, 784 k-points): 23 s on 16 vCPUs (Intel Xeon)."]}}